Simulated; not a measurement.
{"formula": "Y3Pd12Cu", "space_group": "P4/mmm", "property": "Bader charges", "method": {"name": "r²SCAN, with Bader's analysis of the density", "program": "our DFT code", "known_error": "In our tests on over 100 crystals, our DFT code's and VASP's mean charges of an element differed by 0.01 e in the median, and by about 0.3 e at most, in perchlorates, where our DFT code's match a calculation with all the electrons."}, "notes": ["Sites are numbered by element in the order of the structure's list, and are given only where an element's atoms differ by 0.05 e or more.", "A Bader charge is not an oxidation state: in a salt it's usually smaller, and in an alloy it also counts how the atoms share the space.", "Our own script averages the atoms' charges, and gives any maximum of the density on a bond between two like atoms of a non-metal or metalloid to those atoms.", "Electrons between the atoms, as in an electride, count as an atom's unless the density has a maximum there."], "caution": "The crystal's structure or ground state is in some doubt; see the notes after the results.", "structure": {"cell": {"a": 4.072, "c": 15.874}, "sites": [["Y", "1a", 0, 0, 0], ["Y", "2g", 0, 0, 0.2594], ["Pd", "1c", 0.5, 0.5, 0], ["Pd", "1d", 0.5, 0.5, 0.5], ["Pd", "2h", 0.5, 0.5, 0.2588], ["Pd", "4i", 0, 0.5, 0.1294], ["Pd", "4i", 0, 0.5, 0.3882], ["Cu", "1b", 0, 0, 0.5]], "relaxed_in": "r²SCAN", "starting_structure": "a calculated one from the Alexandria database"}, "values": {"mean_charges_e": {"Y": 1.74, "Pd": -0.46, "Cu": 0.3}, "charges_of_unlike_sites_e": {"Pd1": -0.58, "Pd2": -0.11, "Pd3": -0.56, "Pd4": -0.57, "Pd5": -0.36}, "mean_basin_volumes_Å3": {"Y": 13.1, "Pd": 17.7, "Cu": 11.7}}, "ground_state": {"method": "r²SCAN", "program": "our DFT code", "energy_above_hull_meV_per_atom": 23, "magnetic_order": "ferromagnetic", "kind_of_order_is_decided_in_this_method": false}, "notes_on_the_results": {"notes": ["The remaining notes are on the crystal's structure and ground state.", "The magnetic order is undecided, since the lowest states are too close to rank with confidence. DFT often gives a metal weak moments that the real one lacks, so this one's may not be real."]}, "run_times": {"this_property": ["Our DFT code, r²SCAN single point with Bader charges (16 atoms, 768 k-points, spin-polarised): 3.7 min on 16 vCPUs (Intel Xeon)."]}}